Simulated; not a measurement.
{"formula": "CaLaPd4In2", "space_group": "P-6m2", "property": "electric field gradients and quadrupole couplings", "method": {"name": "r²SCAN", "program": "our DFT code", "known_error": "In our tests on 74 crystals, 83 quadrupole couplings of various elements lay typically 10% from the measured ones, and within 25% four times in five, though small ones can be far off."}, "notes": ["The gradients are for atoms at rest. Vzz is the tensor's principal value of largest size. A coupling is the size of eQVzz/h, for the isotope's tabulated quadrupole moment Q (Stone, IAEA, INDC(NDS)-0833, 2021). A site's number counts its element's sites in the structure's order.", "Spin–orbit coupling is left out, which can move the gradients at and beside In. In our tests it moved some heavy elements' by next to nothing, and Bi's in Bi₂Se₃ by over half."], "caution": "Some of these results are doubtful; see the notes after them.", "structure": {"cell": {"a": 4.627, "c": 9.221}, "sites": [["Ca", "1a", 0, 0, 0], ["La", "1d", "1/3", "2/3", 0.5], ["Pd", "2g", 0, 0, 0.3253], ["Pd", "2h", "1/3", "2/3", 0.1702], ["In", "2i", "2/3", "1/3", 0.2389]], "relaxed_in": "r²SCAN", "starting_structure": "a calculated one from the Open Quantum Materials Database"}, "values": {"sites": {"Ca": {"Vzz_1e21_V_per_m2": -1.95, "asymmetry": 0.0, "isotope": "43Ca", "quadrupole_coupling_size_MHz": 1.92, "highest_NQR_line_MHz": 0.411}, "La": {"Vzz_1e21_V_per_m2": -8.19, "asymmetry": 0.0, "isotope": "139La", "quadrupole_coupling_size_MHz": 40.8, "highest_NQR_line_MHz": 8.74}, "Pd1": {"Vzz_1e21_V_per_m2": 2.09, "asymmetry": 0.0, "isotope": "105Pd", "quadrupole_coupling_size_MHz": 33.3, "highest_NQR_line_MHz": 10.0}, "Pd2": {"Vzz_1e21_V_per_m2": 3.14, "asymmetry": 0.0, "isotope": "105Pd", "quadrupole_coupling_size_MHz": 50.2, "highest_NQR_line_MHz": 15.1}, "In": {"Vzz_1e21_V_per_m2": 18.7, "asymmetry": 0.0, "Vzz_axis": "along c", "isotope": "115In", "quadrupole_coupling_size_MHz": 348, "highest_NQR_line_MHz": 58.0}}}, "ground_state": {"method": "r²SCAN", "program": "our DFT code", "energy_above_hull_meV_per_atom": 14, "magnetic_order": "none"}, "notes_on_the_results": {"notes": ["By Löwdin's projections, In's p orbital along the axis of Vzz holds 0.61 electrons, and the two across it 0.80 each on average. These counts move charge from anions to cations, so they compare only between sites with like neighbours, and to about 0.03 electron. In our tests an imbalance of under 0.2 electron followed the gradient poorly.", "The gradient at Pd1 and Pd2 is what is left of large parts that cancel. In our repeats of gradients over 0.3 × 10²¹ V/m² that passed our other checks, our DFT code's and VASP's sizes differed by over a quarter at 3 of 36 sites of Pd and 12 of 55 of Pt.", "At Ca, La, Pd1 and Pd2, a coarser mesh of k-points may change the gradient by up to a quarter, or by 0.04 × 10²¹ V/m² where it is small."]}, "run_times": {"this_property": ["Our DFT code, r²SCAN single point with electric field gradients (8 atoms, 2,700 k-points): 21 s on 16 vCPUs (AMD EPYC).", "Our DFT code, r²SCAN single point with electric field gradients (8 atoms, 1,372 k-points): 38 s on 4 vCPUs (AMD EPYC).", "Our DFT code, r²SCAN single point (8 atoms, 726 k-points): 39 s on 4 vCPUs (AMD EPYC).", "Together these used 11 vCPU-minutes."]}}